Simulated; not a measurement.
{"formula": "YSc2In3Se6", "space_group": "C2/m", "property": "point defect", "of": {"defect": "Y on Sc's site"}, "method": {"name": "r²SCAN+rVV10 supercell at one k-point, searched from several starting structures in PBEsol, corrected for its size, and set against HSE06's band edges", "program": "VASP 6.6.1, with our DFT code for the band edges and the permittivity, and pydefect 0.10.1 for the correction"}, "notes": ["Charges from +2 to −2 were calculated, in a supercell of 48 atoms whose images lie 11.2 Å apart. There, at one mean-value k-point, away from Γ, VASP relaxed 15 defect structures with PBEsol, and then, with r²SCAN+rVV10, the best at each charge that the defect held. A relaxation stops, often at its first step in the second functional, once it is predicted to gain under 4 meV more in the first or 8 meV in the second, and that gain is counted. One that runs out of steps may have up to 50 meV left. The size correction (after Kumagai and Oba) uses a static permittivity of 30 to 54 by axis.", "An electron that might trap itself beside it wasn't sought. Only the nearest neighbours are listed, so longer bonds may be left out."], "caution": "Some of these results are doubtful; see the notes after them.", "structure": {"cell": {"a": 6.879, "b": 11.895, "c": 7.959, "beta": 106.67}, "sites": [["Y", "2a", 0, 0, 0], ["Sc", "4g", 0, 0.3332, 0], ["In", "2d", 0, 0.5, 0.5], ["In", "4h", 0, 0.1625, 0.5], ["Se", "4i", 0.2799, 0, 0.7994], ["Se", "8j", 0.2414, 0.1733, 0.2053]], "relaxed_in": "r²SCAN+rVV10", "starting_structure": "a calculated one from the Alexandria database"}, "values": {"host_band_gap_eV": 0.73, "stable_charges": [0], "transition_levels": [], "formation_energy_with_fermi_level_at_valence_band_top_eV": {"0": 0.02}, "formation_energy_with_fermi_level_in_mid_gap_eV": 0.02, "growth_for_these_energies": {"favours_the_defect": "most", "chemical_potentials_from_elements_at_0_K_eV": {"Y": -3.52, "Sc": -2.98}, "in_equilibrium_with": ["the phases into which the crystal would decompose, in its place", "solid Sc₂Se₃ from the Materials Project", "solid Y₂Se₃ from the Materials Project"]}}, "ground_state": {"method": "r²SCAN+rVV10", "program": "our DFT code", "energy_above_hull_meV_per_atom": 40, "magnetic_order": "none"}, "notes_on_the_results": {"notes": ["Aligned by the mean electrostatic potential, HSE06's valence-band top lies 0.09 eV below r²SCAN+rVV10's, and its conduction-band bottom 0.18 eV above r²SCAN+rVV10's, whose gap is 0.46 eV with the supercell's settings. Unless it is said below, a deep level stays put while those edges move, so its depth changes by that edge's shift.", "The defect is neutral at every Fermi level, with no level in the gap.", "At a charge of 0, it has 6 Se at 2.85 Å, where Sc had 6 Se at 2.73 Å.", "These energies put the crystal 40 meV per atom above its competing phases of other formulas, so it is taken as level with them, which narrows the chemical potentials' range or fixes them.", "The remaining notes are on the crystal's structure and ground state.", "In r²SCAN+rVV10, a gap as narrow as this crystal's is often half the real one, or less."], "on_the_method": {"known_error": "This sort of defect wasn't checked systematically, but donors' levels deeper than 0.1 eV were 0.4 eV from measured ones on average, and anion vacancies' 0.6 eV; formation energies were 0.5 eV off for Schottky and Frenkel pairs, nearly all in halides, and a like calculation of neutral oxygen vacancies was 0.8 eV off."}}, "run_times": {"this_property": ["Our DFT code, r²SCAN single point (12 atoms, 30 k-points): 13 s on 4 vCPUs (AMD EPYC).", "Our DFT code, r²SCAN single point (12 atoms, 160 k-points): 11 s on 16 vCPUs (AMD EPYC).", "Our DFT code, r²SCAN single point with band energies, 2 runs (12 atoms, 84 k-points): 10 s (bands at 36 k-points) and 17 s (bands at 135 k-points) on 16 vCPUs (AMD EPYC).", "Our DFT code, HSE06 single point with band energies (12 atoms, 48 k-points, bands at 4 k-points): 3.6 min on 16 vCPUs (AMD EPYC).", "Our DFT code, r²SCAN single point with band energies (12 atoms, 63 k-points, bands at 4 k-points): 14 s on 4 vCPUs (AMD EPYC).", "Our DFT code, r²SCAN DFPT Γ-point phonons, permittivity and Born charges with their ground state (12 atoms, 84 k-points, 525-point k-mesh for the density and further k-points of its own for the field's response): 5.2 min on 16 vCPUs (AMD EPYC).", "pydefect, finite-size charge corrections, 12 runs: 2 to 3 s each on 4 vCPUs, summing to 25 s.", "Its runs, timed or not, include those on the perfect crystal, and any on an element, but not those behind its hull of competing phases."]}}